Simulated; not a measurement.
{"formula": "H14SiC4N2F6", "space_group": "P-1", "property": "band gap", "method": {"name": "HSE06, without phonons or spin–orbit coupling, but for the values that name the coupling", "program": "dft", "known_error": "In our tests on crystals of molecules or rare-gas atoms, HSE06's gap was 2 to 4.6 eV narrower than our G₀W₀'s and 3.8 narrower than one measured band gap, though 0.3 above one edge of absorption."}, "notes": ["Coordinates of k are in the reciprocal axes of the conventional cell."], "structure": {"cell": {"a": 5.581, "b": 5.689, "c": 7.637, "alpha": 86.73, "beta": 82.79, "gamma": 62.13}, "sites": [["N", "2i", 0.2962, 0.3502, 0.1797], ["H", "2i", 0.1101, 0.3731, 0.1537], ["H", "2i", 0.151, 0.6667, 0.4628], ["H", "2i", 0.2205, 0.4181, 0.6254], ["H", "2i", 0.3029, 0.5266, 0.1542], ["H", "2i", 0.3298, 0.0821, 0.3834], ["H", "2i", 0.4422, 0.2093, 0.0946], ["H", "2i", 0.4447, 0.778, 0.6246], ["Si", "1a", 0, 0, 0], ["C", "2i", 0.1463, 0.4786, 0.4961], ["C", "2i", 0.3457, 0.266, 0.3653], ["F", "2i", 0.1518, 0.7187, 0.8749], ["F", "2i", 0.1781, 0.1285, 0.8715], ["F", "2i", 0.2589, 0.86, 0.1306]], "relaxed_in": "r²SCAN+rVV10", "starting_structure": "a measured one from the Crystallography Open Database"}, "values": {"band_gap_eV": 9.23, "gap_type": "direct", "valence_top_at": "Γ", "conduction_bottom_at": "Γ", "least_direct_gap_eV": 9.23, "band_gap_with_spin_orbit_eV": 9.23}, "ground_state": {"method": "r²SCAN+rVV10", "program": "dft", "energy_above_hull_meV_per_atom": 48, "band_gap_eV": 7.97, "magnetic_order": "none"}, "notes_on_the_results": {"notes": ["The valence bands are as high at the zone-boundary point k = (0, 0, 0.5), to within 0.01 eV.", "Spin–orbit coupling doesn't change the gap in r²SCAN on this structure, and so is taken not to change HSE06's.", "The remaining notes are on the crystal's structure and ground state.", "Its volume ends 8% smaller than in the measured structure from which it began. The calculation leaves out thermal and zero-point expansion."]}, "run_times": {"this_property": ["HSE06 single point with band energies (27 atoms, 32 k-points, bands at 5 k-points): 16 s on 16 vCPUs (AMD EPYC).", "r²SCAN single point (27 atoms, 48 k-points): 6 s on 4 vCPUs (AMD EPYC).", "r²SCAN single point (27 atoms, 196 k-points): 10 s on 16 vCPUs (AMD EPYC).", "r²SCAN single point with band energies, 2 runs (27 atoms, 48 k-points): 7 s (bands at 22 k-points) and 11 s (bands at 175 k-points) on 16 vCPUs (AMD EPYC).", "r²SCAN+SOC single point with band energies (27 atoms, 48 k-points, with a search for the band edges over many further k-points): 12 s on 16 vCPUs (AMD EPYC).", "Together these used 15 vCPU-minutes.", "Of these, the runs added for a study of the band edges with spin–orbit coupling (methods run: r²SCAN, r²SCAN+SOC) used 11 vCPU-minutes.", "A calculation may also rest on runs that weren't added for it."]}}